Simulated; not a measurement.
{"formula": "HgF", "space_group": "I4/mmm", "property": "Bader charges", "method": {"name": "r²SCAN+rVV10, with Bader's analysis of the density", "program": "our DFT code", "known_error": "In our tests on over 100 crystals, our DFT code's and VASP's mean charges of an element differed by 0.01 e in the median, and by about 0.3 e at most, in perchlorates, where our DFT code's match a calculation with all the electrons."}, "notes": ["A Bader charge is not an oxidation state: in a salt it's usually smaller, and in an alloy it also counts how the atoms share the space.", "Our own script averages the atoms' charges, and gives any maximum of the density on a bond between two like atoms of a non-metal or metalloid to those atoms.", "The values leave out spin–orbit coupling."], "caution": "The crystal's structure or ground state is in some doubt; see the notes after the results.", "structure": {"cell": {"a": 3.592, "c": 11.017}, "sites": [["Hg", "4e", 0, 0, 0.1148], ["F", "4e", 0, 0, 0.3105]], "relaxed_in": "r²SCAN+rVV10", "starting_structure": "a measured one from the Crystallography Open Database"}, "values": {"mean_charges_e": {"Hg": 0.71, "F": -0.71}, "mean_basin_volumes_Å3": {"Hg": 22.9, "F": 12.6}}, "ground_state": {"method": "r²SCAN+rVV10", "program": "our DFT code", "energy_above_hull_meV_per_atom": 0, "magnetic_order": "none"}, "notes_on_the_results": {"notes": ["The remaining notes are on the crystal's structure and ground state.", "In our tests on crystals of molecules, so narrow a gap in r²SCAN+rVV10 was typically 25 to 40% narrower than HSE06's, which may itself be too narrow."]}, "run_times": {"this_property": ["Our DFT code, r²SCAN+rVV10 single point with Bader charges (4 atoms, 512 k-points): 8 s on 4 vCPUs (Intel Xeon)."]}}